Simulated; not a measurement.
{"formula": "PuSb2", "space_group": "Cmce", "property": "a calculation that gave no result", "of": {"calculation": "a slab", "settings": {"faces": 3, "most_electrons": 2100, "hybrid_electrons": 1200, "states": true, "thickness": 12, "hybrid": false}, "face": "(1 1 1)", "cut": "1 of 2"}, "method": {"name": "a slab, for the crystal as relaxed in r²SCAN+rVV10", "program": "dft"}, "notes": ["The remaining notes are on the crystal's structure and ground state.", "A partly filled 5f shell has several states in r²SCAN, and a calculation can end in one that is up to 0.1 eV per atom above the lowest, with another gap and another ranking of the magnetic orders. In our tests, r²SCAN's volumes for metals with moments on plutonium ran from 6% too small to 10% too large.", "The ground state's moments on plutonium are the spins alone, without the orbital moments that spin–orbit coupling brings. The real moments on plutonium, and their order, may be quite different, and in many such metals they vanish.", "DFT can miss strong correlation in the 5f bands of plutonium, so the real states at the Fermi level may be quite different.", "r²SCAN+rVV10 can give a metal moments that are too large, or that the real one lacks, and can choose the wrong order."], "structure": {"cell": {"a": 6.202, "b": 6.107, "c": 17.607}, "sites": [["Pu", "8f", 0, 0.1389, 0.1087], ["Sb", "8e", 0.25, 0.3796, 0.25], ["Sb", "8f", 0, 0.1424, 0.4351]], "relaxed_in": "r²SCAN+rVV10", "starting_structure": "a calculated one from the Materials Project"}, "ground_state": {"method": "r²SCAN+rVV10", "program": "dft", "energy_above_hull_meV_per_atom": 0, "magnetic_order": "antiferromagnetic"}, "notes_on_the_results": {"notes": ["The slab of (1 1 1) gave no values. A run needed more time or memory than it was given."]}, "run_times": {"this_calculation": ["The learned potential PET-OMat, first guess at the structure, which DFT may not use (24 atoms): 9 s on 4 vCPUs (AMD EPYC).", "The learned potential PET-OMat, screening and relaxations of candidate slabs, 3 runs (at most 96 atoms): from 66 s (1 face) to 6.2 min (14 faces) on 16 vCPUs, summing to 8.4 min.", "r²SCAN+rVV10 relaxation in a fixed cell (24 atoms, 36 k-points, spin-polarised, cell with vacuum, 4 steps): 9.4 min on 16 vCPUs (Intel Xeon).", "r²SCAN+rVV10 single point, 2 runs (24 atoms, spin-polarised): 6.6 min (324 k-points) and 7.9 min (81 k-points, cell with vacuum) on 16 vCPUs (Intel Xeon).", "r²SCAN+rVV10 relaxation in a fixed cell, with its SCF unconverged, 8 runs (72 atoms, spin-polarised, cell with vacuum): from 32 min (15 k-points) to 2.3 h (10 k-points) on 32 vCPUs (Intel Xeon), summing to 9.5 h.", "r²SCAN+rVV10 relaxation in a fixed cell, out of memory, 4 runs (72 atoms, spin-polarised, cell with vacuum): from 7 s to 8 s (both of those: 10 k-points) on 32 vCPUs (Intel Xeon), summing to 31 s.", "Together these used 314 vCPU-hours."]}}